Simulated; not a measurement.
{"formula": "NaCa2Si3O8(OH)", "space_group": "P-1", "property": "point defect", "of": {"defect": "Mg on Na's site"}, "method": {"name": "r²SCAN supercell at one k-point, searched from several starting structures in PBEsol, corrected for its size, and set against HSE06's band edges", "program": "VASP 6.6.1, with our DFT code for the band edges and the permittivity, and pydefect 0.10.1 for the correction"}, "notes": ["Charges from +1 to −1 were calculated, in a supercell of 96 atoms whose images lie 10.0 Å apart. There, at one mean-value k-point, away from Γ, VASP relaxed eleven defect structures with PBEsol, and then, with r²SCAN, the best at each charge that the defect held. A relaxation stops, often at its first step in the second functional, once it is predicted to gain under 4 meV more in the first or 8 meV in the second, and that gain is counted. One that runs out of steps may have up to 50 meV left. The size correction (after Kumagai and Oba) uses a static permittivity of 5.9 to 8.0 by axis.", "This Mg has its usual valence at a charge of +1, so at −1 the last electrons may be trapped on the host's atoms beside it, or lie in its own 3s shell. Only the nearest neighbours are listed, so longer bonds may be left out. HSE06 often makes so wide a gap too narrow, by a few tenths of an eV or, in the widest, by over 2 eV, so levels may lie further from one edge or both than is given, and one just inside the true gap may be missed. The edges' error also passes into the formation energies of charged states, and of those with a shallow or localised carrier.", "The remaining notes are on the crystal's structure and ground state.", "The gap in r²SCAN is typically 20 to 30% too narrow, by our tests."], "caution": "Some of these results are doubtful; see the notes after them.", "structure": {"cell": {"a": 7.027, "b": 7.033, "c": 7.971, "alpha": 102.44, "beta": 95.27, "gamma": 90.71}, "sites": [["Na", "2i", 0.1579, 0.2444, 0.4459], ["Ca", "2i", 0.3572, 0.9049, 0.1441], ["Ca", "2i", 0.3588, 0.4159, 0.1528], ["H", "2i", 0.032, 0.1354, 0.1639], ["Si", "2i", 0.1536, 0.5466, 0.784], ["Si", "2i", 0.1637, 0.0989, 0.7797], ["Si", "2i", 0.3552, 0.7645, 0.5486], ["O", "2i", 0.0405, 0.9946, 0.1858], ["O", "2i", 0.0431, 0.3464, 0.1808], ["O", "2i", 0.1137, 0.3085, 0.7346], ["O", "2i", 0.2256, 0.5895, 0.6022], ["O", "2i", 0.2263, 0.9644, 0.5986], ["O", "2i", 0.3224, 0.6038, 0.9388], ["O", "2i", 0.3267, 0.1125, 0.936], ["O", "2i", 0.3746, 0.7132, 0.3458], ["O", "2i", 0.4461, 0.2028, 0.3296]], "relaxed_in": "r²SCAN", "starting_structure": "a measured one from the Crystallography Open Database"}, "values": {"host_band_gap_eV": 6.76, "stable_charges": [1, -1], "further_charges_may_be_stable": true, "transition_levels": [{"charges": "+1/-1", "above_valence_band_eV": 6.11, "below_conduction_band_eV": 0.65}], "formation_energy_with_fermi_level_at_valence_band_top_eV": {"+1": -1.82, "-1": 10.4}, "formation_energy_with_fermi_level_in_mid_gap_eV": 1.56, "growth_for_these_energies": {"favours_the_defect": "most", "chemical_potentials_from_elements_at_0_K_eV": {"Mg": -4.71, "Na": -2.63}, "in_equilibrium_with": ["H₂ gas at 1000 K and 1 bar", "solid CaSiO₃ from the Materials Project", "solid CaMgSi₂O₆ from the Materials Project"]}}, "ground_state": {"method": "r²SCAN", "program": "our DFT code", "energy_above_hull_meV_per_atom": 0, "magnetic_order": "none"}, "notes_on_the_results": {"notes": ["Aligned by the mean electrostatic potential, HSE06's valence-band top lies 0.81 eV below r²SCAN's, and its conduction-band bottom 0.28 eV above r²SCAN's, whose gap is 5.66 eV with the supercell's settings. Unless it is said below, a deep level stays put while those edges move, so its depth changes by that edge's shift.", "The level (+1/−1) takes more than one electron at once, but there the charge 0 lies 0.07 eV higher with its electron self-trapped (and its self-interaction taken out), so near that a negative U isn't shown.", "At a charge of +1, it has 6 O at 1.98 to 2.54 Å, 1 H at 2.26 Å, 3 Si at 2.95 to 3.24 Å and 1 Ca at 3.20 Å, where Na had 1 H at 2.30 Å, 6 O at 2.30 to 2.56 Å, 3 Si at 3.05 to 3.29 Å and 1 Ca at 3.27 Å. At a charge of −1, it has 3 O at 2.02 to 2.15 Å, 1 H at 2.45 Å, 3 Si at 2.66 to 3.30 Å and 1 Ca at 3.22 Å, where Na had 1 H at 2.30 Å, 6 O at 2.30 to 2.56 Å, 3 Si at 3.05 to 3.29 Å and 1 Ca at 3.27 Å (of which 3 O are now 2.77 to 3.18 Å away), and lies 0.4 Å off the site, and one O atom has moved 1.0 Å away from the defect's site.", "The following capture's numbers are only for information, and aren't settled, since one of its two states is never stable. At a charge of 0 the defect can capture a hole from the valence-band top, which frees 6.19 eV. The atoms then move, by 2.5 amu^½ Å in mass-weighted distance, and give 0.89 eV to phonons, so the emission peaks at 5.29 eV. Of that relaxation, 0.41 eV is the correction for the cell's size, mostly for the ions' polarisation beyond it. The motion and its forces are only those within the cell. By the forces that set off that motion, the phonons' mean energy is 69 meV, and so the Huang–Rhys factor is 13. That makes the band 0.58 eV wide at half its height in the cold, and 0.63 eV at 300 K. The two states' parabolas cross 7.9 eV up, which is the classical barrier to capture without light. Any error in HSE06's gap passes into these energies. This capture is at the level (+1/0), 6.19 eV above the valence-band top and 0.57 eV below the conduction-band bottom. That isn't among the levels above, since the state at a charge of 0 misses being stable by 0.07 eV where it comes nearest. In that state the electron traps itself. 26% of its orbital is on one Mg, with 6% on one O nearby. The Mg's 6 bonds to O, of 1.98 to 2.54 Å, change by between −0.03 and +0.27 Å.", "At a charge of −1 the extra electrons spread widely from each of the search's usual starting structures that settled in PBEsol, whose conduction band lies too low. So four distorted starting structures were relaxed again at a k-point where that band lies 0.73 eV higher. The lowest structure that kept those electrons localised was relaxed in r²SCAN at the usual k-point, and kept them there too.", "With the Fermi level at the valence-band top, the formation energy is 4.37 eV at a charge of 0. By these runs that charge is never stable.", "H₂ and O₂ are taken as no richer than at 1000 K and 1 bar, and all else is at 0 K. With the Fermi level less than 1.82 eV above the valence-band top its energy is below zero, so it would form until it had pushed the Fermi level back."], "on_the_method": {"known_error": "Twenty donors' levels were 0.15 eV from measured ones on average, but the seven deeper than 0.1 eV were 0.4 off and the worst 1.4; formation energies were 0.5 eV off for Schottky and Frenkel pairs, nearly all in halides, and a like calculation of neutral oxygen vacancies was 0.8 eV off."}}, "run_times": {"this_property": ["Our DFT code, r²SCAN single point (32 atoms, 24 k-points): 13 s on 4 vCPUs (Intel Xeon 6975P-C).", "Our DFT code, HSE06 single point with band energies (32 atoms, 18 k-points, bands at 3 k-points): 2.7 min on 16 vCPUs (AMD EPYC).", "Our DFT code, r²SCAN single point with band energies (32 atoms, 48 k-points, bands at 4 k-points): 10 s on 16 vCPUs (AMD EPYC).", "Our DFT code, r²SCAN DFPT Γ-point phonons, permittivity and Born charges with their ground state (32 atoms, 24 k-points, further k-points of its own for the field's response): 69 s on 16 vCPUs (AMD EPYC).", "pydefect, finite-size charge corrections, 14 runs: 2 to 4 s each on 4 vCPUs (AMD EPYC), summing to 41 s.", "Its runs, timed or not, include those on the perfect crystal, and any on an element, but not those behind its hull of competing phases."]}}